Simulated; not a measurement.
{"property": "binding of a point defect to a dislocation", "host": "Si", "host_structure": "diamond-cubic", "dislocation": "perfect screw dislocation", "burgers_vector": "1/2⟨110⟩, 3.85 Å long", "line": "⟨110⟩", "form": "glide set, reconstructed with a double period, which in r²SCAN lies 0.08 eV/Å above the lowest form found", "defect": "Sb in place of Si", "series": ["Substitutes for Si, and its vacancy, at the perfect screw dislocation (glide set) in Si, by defect", "Sb in place of Si at the dislocations of Si, by dislocation", "Substitutional Sb at the perfect screw dislocation (glide set) in diamond-cubic elements, by host"], "definition": "The defect's energy in the perfect crystal less that at its best place found at the core, each over the same cell without it, so that a positive value means attraction. The defect is defined by the atoms added and removed, and may take any shape. The main value has the Fermi level at the middle of each method's own gap, and on each side the charge that HSE06 makes stable there, among those found. The cores' own bands keep their filling.", "cell": "A periodic cell of 576 atoms, 15.4 Å long along the line, has two straight dislocations of opposite sign. Each lies 19 Å from the nearest other, and the cell was strained to cancel its mean stress, except along the line. They were begun undissociated, and the cell is too small for widely split partials. One dislocation takes the defect.", "method": "Plane-wave PAW DFT in our DFT code, at 0 K, with no vibrations or spin–orbit coupling. Every run has a cutoff of 330 eV (the middle of its fade, and below the program's default for many elements) and Gaussian smearing of 0.01 eV. r²SCAN relaxed the structures, at its own lattice. The values in HSE06 and a dielectric-dependent r²SCAN hybrid (8.5% exact exchange, which is 1/ε∞ in r²SCAN) are single points on those. Each supercell's energy follows our DFT code's search for lower electronic states, magnetic ones included. The reference is a perfect supercell of 576 atoms with the same length along the line. Forces are under 0.02 eV/Å, at the k-point (¼, ¼, ¼). Charged cells have Kumagai and Oba's correction, with r²SCAN's static permittivity (a mean of 11.7), and the two cells are aligned by the potential at the atoms farthest from the cores. A charge counts only where our own test finds its carriers bound to the defect, and not spread through the cell or along a core. A carrier that only a hybrid's own relaxation would trap is missed.", "search": "At the core the learned potential PET-MAD made 63 relaxations, from unlike sites and from random leaps. At each charge of the main search another learned potential relaxed 42 starts. DFT relaxed 12 structures: the lowest of those and some sites picked for their strain or bonding, and at other charges its own lowest and some with a bond opened. The perfect crystal was searched likewise, with 3 in DFT.", "known_errors": "This kind of calculation missed its small check against measurements. In Si, r²SCAN binds neutral O 44% and neutral B 90% more strongly than measured, and neutral Au 53% more weakly, though measurements average over sites. A weaker check of sites, mostly against images of nitride alloys, passed with 9 of 10: in eight cases in GaN, AlN and diamond (four from one experiment) r²SCAN puts the solute on the observed side of the core, as its size alone would, and in GaN it picks the dislocation that gathers more Al, but not the one that gathers more Mg. Binding energies in other hosts, and the charge levels, are unchecked. In 15 repeats, a cell with 1.8 times the atoms changed r²SCAN's binding by 0.025 eV (3%) on average, and by up to 0.08 eV (20%) for a charged dopant in GaAs. In 5, a longer line changed it by 0.016 eV (1%) on average. In 29 random cases, two searches from different seeds, one twice as wide and neither with exchanges of atoms, gave main values within 0.05 eV in 25. For a vacancy and an interstitial in SiC they differed by 0.6 and 0.7 eV (19 and 66%). In 6 cases the energy at some charge differed by over 0.1 eV, so the other charges and the levels are less sure. On 67 bindings in 14 semiconductors, r²SCAN in VASP differed by 0.024 eV (2%) on average, and at most by 0.18 eV (43%), for Cu in InP. That leaves out five in which VASP ended in another spin state, and those in which it gave no value. In 58 tests of r²SCAN, PBEsol and RPBE on small cells, these settings gave forces within 0.5% of those at 600 eV with the default cores.", "charge": {"at_the_core": 1, "in_the_perfect_crystal": 1}, "binding_energy_eV": {"r²SCAN": 0.28, "HSE06": 0.26, "dielectric-dependent r²SCAN hybrid": 0.27}, "agreement": "All find attraction. They span 0.02 eV, or 7% of their mean size.", "by_charge": {"+1": {"r²SCAN at the core": "4 Si at 2.57–2.62 Å, 0.0 μB", "r²SCAN in the perfect crystal": "4 Si at 2.56 Å, 0.0 μB", "binding_eV": {"r²SCAN": 0.28, "HSE06": 0.26}}, "0": {"r²SCAN at the core": "leaves electrons in a band", "r²SCAN in the perfect crystal": "leaves electrons in a band"}, "−1": {"r²SCAN at the core": "leaves electrons in a band", "r²SCAN in the perfect crystal": "leaves electrons in a band"}}, "charge_levels": {"about": "Transitions between the charges that count, in eV above the perfect crystal's valence edge, so with no shallow, hydrogen-like ones. HSE06 has only the charges that r²SCAN makes stable in or near its gap, at the core or in the crystal. The core's are given only within the window in which the clean core stays neutral, as judged by the clean array's bands and by opening a bond to trap two carriers.", "r²SCAN": {"crystal's_gap": 0.77, "in_the_perfect_crystal": "none found", "window": [0.21, 0.57], "at_the_core": "none found", "binding_eV_with_the_Fermi_level_at_the_window's_ends": [0.28, 0.28]}, "HSE06": {"crystal's_gap": 1.15, "in_the_perfect_crystal": "none found", "window": [0.22, 0.95], "at_the_core": "none found", "binding_eV_with_the_Fermi_level_at_the_window's_ends": [0.26, 0.26]}}, "by_place": {"about": "r²SCAN's binding at each unlike place that it relaxed, with the charge +1 there and in the perfect crystal.", "columns": ["x from the core's middle (Å)", "y", "the clean site's volume (% over the crystal's)", "nearest atoms", "binding (eV)"], "rows": [[-2.8, -0.3, 4.8, "4 Si at 2.57–2.62 Å", 0.28], [0.7, -2.7, 4.9, "4 Si at 2.57–2.62 Å", 0.28], [0.8, -0.5, 4.7, "4 Si at 2.54–2.75 Å", 0.25], [2.7, 2.7, 2.0, "4 Si at 2.52–2.70 Å", 0.21], [-9.4, -9.8, 0.1, "4 Si at 2.56–2.57 Å", 0.03, "between the dislocations"], [-4.1, 0.5, -3.7, "4 Si at 2.52–2.60 Å", -0.02]]}, "structures_in_r²SCAN": {"about": "Of the main states. Atoms are given in Å from the guest, with z along the line, and at the core y normal to {111}. The crystal's nearest neighbours are 2.36 Å apart. A Löwdin charge depends on its basis, and suits only a comparison of the two places.", "clean_core": {"period_ang": 7.7, "in_7.70_ang_of_line": {"rings_of_3_4_5_or_7_atoms": {"5": 4, "7": 8}, "atoms_without_their_four_usual_neighbours": {}}, "shortest_and_longest_bonds_ang": {"Si–Si": [2.29, 2.52]}, "least_and_greatest_bond_angle_deg": [92, 126]}, "at_the_core": {"ang_from_the_core's_middle": 2.8, "clean_site's_Voronoi_volume_percent_over_the_crystal's": 4.8, "clean_site's_neighbours": {"Si": 4}, "electron's_potential_energy_at_the_clean_site_over_the_far_atoms'_eV": -0.12, "nearest_atoms": "4 Si at 2.57–2.62 Å", "ang_off_its_site": 0.02, "host_atoms_that_moved_over_0.3_bonds": 0, "Lowdin_charge_e": 0.29, "moment_added_to_the_cell_muB": 0.0, "charge_correction_eV": 0.06, "atoms": ["Sb 0.00 0.00 0.00", "Si -1.20 0.84 2.11", "Si -1.37 0.85 -2.04", "Si 2.21 0.97 -1.03", "Si 0.08 -2.53 0.70", "Si 1.27 -3.19 -1.14", "Si 3.63 -0.22 0.40", "Si -0.10 -0.04 -3.75", "Si -1.22 3.16 1.67", "Si -2.19 -3.18 0.53", "Si -3.49 -0.05 -1.81", "Si 2.13 3.25 -0.65", "Si 0.08 -2.36 -3.17", "Si -3.38 -0.05 2.06", "Si -0.11 -0.04 4.04", "Si -1.23 3.20 -2.22", "Si 2.01 0.89 -3.51", "Si 1.03 3.85 1.41"]}, "in_the_perfect_crystal": {"nearest_atoms": "4 Si at 2.56 Å", "ang_off_its_site": 0.0, "host_atoms_that_moved_over_0.3_bonds": 0, "Lowdin_charge_e": 0.34, "moment_added_to_the_cell_muB": 0.0, "charge_correction_eV": 0.07, "atoms": ["Sb 0.00 0.00 0.00", "Si 1.21 -0.85 -2.09", "Si 1.21 -0.85 2.09", "Si -2.41 -0.85 0.00", "Si 0.00 2.56 0.00", "Si -0.01 0.01 3.90", "Si -0.01 0.01 -3.90", "Si -3.37 0.01 1.96", "Si -3.37 0.01 -1.96", "Si -2.24 -3.19 0.00", "Si 1.12 -3.19 -1.94", "Si 3.39 0.01 1.94", "Si 1.12 -3.20 1.94", "Si 3.39 0.01 -1.94", "Si -1.13 3.18 1.96", "Si -1.13 3.18 -1.96", "Si 2.27 3.18 0.00"]}}, "run_times": ["r²SCAN relaxation of the host alone in the dipole's cell, with a search for lower electronic states, in our DFT code (576 atoms): 301 s on 32 vCPUs (AMD EPYC).", "a search of a defect's sites and shapes, with the learned potential PET-MAD, 2 runs (576 atoms): 154 to 181 s each on 16 vCPUs (AMD EPYC).", "r²SCAN relaxation of the defect in the dipole's cell, with a search for lower electronic states, in our DFT code, 12 runs (576 atoms): 309 to 1,068 s each on 32 vCPUs (AMD EPYC).", "relaxations with a learned potential, and not DFT, 6 runs (576 atoms): 4 to 10 s each on one shared H100.", "HSE06 single point of the defect in the dipole's cell, with a search for lower electronic states, in our DFT code (576 atoms): 47 s on one H100.", "HSE06 single point of the host alone in the dipole's cell, with a search for lower electronic states, in our DFT code (576 atoms): 44 s on one H200.", "r²SCAN relaxation of carriers that the clean core traps, in the dipole's cell, with a search for lower electronic states, in our DFT code, 2 runs (576 atoms): 362 to 719 s each on 32 vCPUs (AMD EPYC).", "dielectric-dependent r²SCAN hybrid single point of the defect in the dipole's cell, with a search for lower electronic states, in our DFT code (576 atoms): 56 s on one H200.", "dielectric-dependent r²SCAN hybrid single point of the host alone in the dipole's cell, with a search for lower electronic states, in our DFT code (576 atoms): 59 s on one H200.", "r²SCAN relaxation of the host alone in the perfect supercell, with a search for lower electronic states, in our DFT code (576 atoms): 321 s on 32 vCPUs (AMD EPYC).", "r²SCAN relaxation of the defect in the perfect supercell, with a search for lower electronic states, in our DFT code, 3 runs (576 atoms): 315 to 526 s each on 32 vCPUs (AMD EPYC).", "HSE06 single point of the defect in the perfect supercell, with a search for lower electronic states, in our DFT code (576 atoms): 41 s on one H200.", "HSE06 single point of the host alone in the perfect supercell, with a search for lower electronic states, in our DFT code (576 atoms): 47 s on one H100.", "dielectric-dependent r²SCAN hybrid single point of the defect in the perfect supercell, with a search for lower electronic states, in our DFT code (576 atoms): 63 s on one H200.", "dielectric-dependent r²SCAN hybrid single point of the host alone in the perfect supercell, with a search for lower electronic states, in our DFT code (576 atoms): 56 s on one H200."]}